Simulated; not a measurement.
{"formula": "Mn3PtO8", "space_group": "R-3m", "property": "effective masses", "method": {"name": "r²SCAN+U+rVV10 without spin–orbit coupling or phonons, as the bare bands' conductivity masses, averaged over each edge's carriers at 300 K", "program": "The DFT code and BoltzTraP2 26.3.1", "known_error": "We have no test on magnets, whose masses depend strongly on the functional and the U."}, "notes": ["A carrier's mass is the harmonic mean over directions.", "The distance to the next band is the least at one k-point, among the states within 0.1 eV of the edge.", "A density-of-states mass is that of one band with both spins which would hold as many carriers.", "Spin–orbit coupling on its heavy atoms can change the masses markedly.", "The moments are held in their order, which a real crystal may have lost at 300 K. Another order, even of nearly the same energy, can halve or double a heavy mass.", "These masses can depend strongly on the U, and with the same U two codes differed by a quarter in one of our tests. Real carriers in such a crystal may hop as small polarons, which are left out.", "Coordinates of k are in the reciprocal axes of the conventional cell.", "The remaining notes are on the crystal's structure and ground state.", "In our tests on oxides, the gap in r²SCAN with a U missed measured ones by 0.5 eV on average, and was about as often too wide as too narrow.", "With spin–orbit coupling a gap in r²SCAN+U+rVV10 is usually too narrow, so it needn't be nearer the real one than the gap without.", "r²SCAN+U+rVV10 can choose the wrong magnetic order, or give one to a crystal that really has none."], "caution": "Some of these results are doubtful; see the notes after them.", "values": {"electron_mass_mₑ": 1.5, "electron_masses_by_direction_mₑ": {"in the ab plane": 1.5, "along c": 1.4}, "electron_density_of_states_mass_mₑ": 2.4, "effective_density_of_conduction_states_at_300_K_per_cm3": 9.5e+19, "conduction_bottom_at": "zone-boundary point k = (0, 0.5, 1)", "distance_to_the_next_conduction_band_of_its_spin_eV": 0.17, "distance_to_the_conduction_bottom_of_the_other_spin_eV": 0.78, "hole_mass_mₑ": 2.5, "hole_masses_by_direction_mₑ": {"in the ab plane": 2.4, "along c": 2.8}, "hole_density_of_states_mass_mₑ": 3.9, "effective_density_of_valence_states_at_300_K_per_cm3": 1.9e+20, "valence_top_at": "zone-boundary point k = (0, 0.5, 1)", "distance_to_the_next_valence_band_of_its_spin_eV": 0.1, "distance_to_the_valence_top_of_the_other_spin_eV": 0.29}, "structure": {"cell": {"a": 5.857, "c": 13.121}, "sites": [["Mn", "9d", 0.5, 0, 0.5], ["Pt", "3b", 0, 0, 0.5], ["O", "6c", 0, 0, 0.2385], ["O", "18h", 0.1597, 0.8403, 0.0939]], "relaxed_in": "r²SCAN+U+rVV10 (U = 1.7 eV on Mn)", "starting_structure": "a calculated one from the Alexandria database"}, "ground_state": {"method": "r²SCAN+U+rVV10", "program": "dft", "energy_above_hull_meV_per_atom": 98, "magnetic_order": "ferromagnetic", "kind_of_order_is_decided_in_this_method": false}, "notes_on_the_results": {"notes": ["The gap of these bands, 1.42 eV, is well under HSE06's, 2.61, but HSE06 can overstate the gaps of such compounds, so either may be the nearer.", "The remaining notes are on the crystal's structure and ground state.", "The magnetic order is undecided, since the lowest states are too close to rank with confidence.", "The gap depends on the order: in r²SCAN+U+rVV10 and on the same k-points, another state, with opposed spins and no net moment, has a gap that is 0.33 eV wider."]}, "run_times": {"this_property": ["r²SCAN+U+rVV10 single point with band energies, 6 runs (12 atoms, 400 k-points, spin-polarised): from 10 s (bands at 1 k-point) to 25 s (bands at 320 k-points) on 16 vCPUs (AMD EPYC), summing to 1.9 min.", "BoltzTraP2, band interpolation and Boltzmann transport (12 atoms, 8 bands, 525 irreducible k-points): 12 s on 4 vCPUs (Intel Xeon).", "Together these used 30 vCPU-minutes."]}}